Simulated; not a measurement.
{"formula": "Sr4Nb2O9", "space_group": "P6_3/m", "property": "doping limits", "method": {"name": "r²SCAN supercells of the charged native defects, at one k-point, corrected for their size, and set against HSE06's band edges", "program": "VASP 6.6.1, with our DFT code for the band edges and the permittivity, and pydefect 0.10.1 for the correction", "known_error": "Where two crystals' limits differed by 0.75 eV or more, the one with the lower value had reached the higher measured carrier density in 26 of 26 p-type pairs, mostly against three oxides, and 36 of 47 n-type ones, and in wide gaps the limits can be too hopeful by 0.7 eV or more."}, "notes": ["The limits are from vacancies of Sr, Nb and O; interstitial Sr, Nb and O; the antisites O on Sr, O on Nb, Sr on O, Nb on O, Nb on Sr and Sr on Nb. Of the sites of Sr and O, only three each were calculated. Net charges are in brackets, with any spin. With its electrons paired, each is taken at its usual charges, or, if it has none, at growing charges of both signs, up to one that is too great for it, and beyond 4 only as far as its ions' full charges lead. Unpaired electrons are tried where one of those states has a level for them. A listed state needn't be the defect's stable one anywhere in the gap, and at a high charge may include carriers that the host traps beside it. The supercell has 90 atoms, and its images lie 10.2 Å apart. There, at one mean-value k-point, away from Γ, VASP relaxed 138 defect structures with PBEsol, and then, with r²SCAN, each defect's best at each charge that it held. A relaxation stops, often at its first step in the second functional, once it is predicted to gain under 4 meV more in the first or 8 meV in the second, and that gain is counted. One that runs out of steps may have up to 50 meV left. The size correction (after Kumagai and Oba) uses a static permittivity of 16.5 to 19.6 by axis.", "A limit is the Fermi level at which the first of these native defects costs nothing, and says nothing of whether a dopant dissolves or is shallow.", "Aligned by the mean electrostatic potential, HSE06's valence-band top lies 0.75 eV below r²SCAN's, and its conduction-band bottom 0.36 eV above r²SCAN's, whose gap is 4.30 eV with the supercell's settings. HSE06 can make a gap this wide too narrow, and both limits too hopeful. In our tests the limits were up to 0.7 eV too hopeful in main-group oxides and nitrides, and the gaps fell shortest in salts, while those of titanates and a tantalate were about right. The chemical potentials are bounded by the crystal's competing phases, calculated in our DFT code with r²SCAN at 0 K, and by O₂ at 1000 K and 1 bar, with free energies from CODATA and the NIST-JANAF tables. Any lower form of its own formula is ignored.", "The remaining notes are on the crystal's structure and ground state.", "In a wide-gap oxide of Ti, V, Nb, Ta, Mo or W, the gap in r²SCAN is typically 0 to 15% below the measured edge of absorption, by our tests."], "structure": {"cell": {"a": 5.883, "c": 15.692}, "sites": [["Sr", "2a", 0, 0, 0.25], ["Sr", "2b", 0, 0, 0], ["Sr", "4f", "1/3", "2/3", 0.1389], ["Nb", "4f", "1/3", "2/3", 0.6542], ["O", "6h", 0.448, 0.0374, 0.25], ["O", "12i", 0.0826, 0.3501, 0.6032]], "relaxed_in": "r²SCAN", "starting_structure": "a calculated one from the Materials Project"}, "values": {"host_band_gap_eV": 5.42, "p_type_limit_above_valence_band_eV": null, "n_type_limit_below_conduction_band_eV": null, "growth_for_these_limits": "the best for each doping"}, "ground_state": {"method": "r²SCAN", "program": "our DFT code", "energy_above_hull_meV_per_atom": 0, "magnetic_order": "none"}, "notes_on_the_results": {"notes": ["p-type limit: not settled, since the whole cell rearranged around interstitial Nb (5+) and Nb on O (7+), which might pin first. The structures that did settle put it at 1.08 eV or more, counted from the valence-band top into the gap. With the Fermi level at that value, Nb on Sr (3+) costs nothing. This is with chemical potentials, counted from the elements at 0 K, of −4.92 eV for Sr, −9.09 eV for Nb and −1.10 eV for O, in equilibrium with O₂ gas at 1000 K and 1 bar and solid Sr₆Nb₂O₁₁ from Alexandria. The limit depends on how stable solid Sr₆Nb₂O₁₁ really is, for which only a predicted structure was used.", "In that growth, with the Fermi level at the valence-band top, the formation energies, in the order in which the donors would pin it, are −3.23 eV for Nb on Sr (3+), −2.12 eV for interstitial Sr (2+), −2.09 eV for the O vacancy (2+), −4.06 eV for Sr on O (4+), −1.57 eV for Sr on O (3+, spin 1/2), −1.09 eV for Nb on O (6+, spin 1/2), 0.04 eV for Nb on O (5+), 0.18 eV for Nb on Sr (2+, spin 1/2), 2.50 eV for Nb on O (4+, spin 1/2), 1.64 eV for Sr on O (2+), 1.42 eV for the O vacancy (+, spin 1/2), 1.43 eV for interstitial Sr (+, spin 1/2), 3.17 eV for O on Sr (2+, spin 1), 5.62 eV for Nb on O (3+, spin 1), 4.25 eV for O on Sr (+, spin 1/2), 9.15 eV for Nb on O (2+, spin 1/2), 5.05 eV for O on Nb (+, spin 1), 5.52 eV for Sr on O (+, spin 1/2) and 12.92 eV for Nb on O (+). For a lower form of O on Sr (2+, spin 1), O on Sr (4+), O on Sr (3+), a lower form of Nb on O (3+, spin 1) and a lower form of Nb on O (2+, spin 1/2) there is only a rough estimate from PBEsol, by which each would pin the Fermi level later. Nb on Sr (3+) has 6 O at 2.04 to 2.07 Å, where Sr had 6 O at 2.47 Å.", "n-type limit: not settled, since the atoms didn't settle around O on Sr (4−), which might pin first. The structures that did settle put it at 0.44 eV or more, counted from the conduction-band bottom into the gap. With the Fermi level at that value, interstitial O (2−) costs nothing. This is with chemical potentials, counted from the elements at 0 K, of −1.28 eV for Sr, 0.00 eV for Nb and −4.73 eV for O, in equilibrium with elemental Nb and solid Sr₆Nb₂O₁₁ from Alexandria. The limit depends on how stable solid Sr₆Nb₂O₁₁ really is, for which only a predicted structure was used.", "In that growth, with the Fermi level at the conduction-band bottom, the formation energies, in the order in which the acceptors would pin it, are −0.88 eV for interstitial O (2−), −0.78 eV for the Sr vacancy (2−), −0.74 eV for Sr on Nb (3−), 4.49 eV for O on Nb (5−), 6.68 eV for O on Nb (4−, spin 1/2), 1.84 eV for interstitial O (−, spin 1/2), 4.13 eV for O on Sr (2−), 8.75 eV for O on Nb (3−), 4.45 eV for Nb on O (−, spin 1), 11.54 eV for O on Nb (2−, spin 1/2), 8.92 eV for O on Sr (−, spin 1/2) and 14.55 eV for O on Nb (−). For the Nb vacancy (5−), Sr on O (2−), Sr on O (4−), Sr on Nb (2−), Nb on O (3−) and Nb on O (2−) there is only a rough estimate from PBEsol, by which each would pin the Fermi level later. Interstitial O (2−) has 1 Nb at 1.93 Å and 1 Sr at 2.33 Å.", "O on Nb (3+), O on Nb (2+) and the Sr vacancy (−) are left out, since each doesn't hold that charge here, and takes electrons from the valence band or from distant atoms. O on Nb (7−) and O on Nb (6−) are left out, since each doesn't hold that charge here, and gives electrons to the conduction band or to distant atoms. Whether a defect holds a charge was tested only in PBEsol or r²SCAN, so a state that is left out might be held with the Fermi level between r²SCAN's band edge and HSE06's. One of the runs for each of O on Sr (4+), O on Nb (+, spin 1), O on Sr (4−), O on Nb (5−), O on Nb (7−) and Nb on O (−, spin 1) gave no usable energy, so a cheaper form may have been missed. A hole or an electron in a wide orbital that is made of a band's own states is taken to move with that band's edge from r²SCAN to HSE06. The formation energies above include that change, which is 0.75 eV for O on Sr (−, spin 1/2).", "The remaining notes are on the crystal's structure and ground state.", "The crystal's relaxation began in space group P-1 with 30 atoms in the primitive cell, and ended within 0.03 Å of the higher symmetry of space group P6_3/m."]}, "run_times": {"this_property": ["Our DFT code, r²SCAN single point, 2 runs (30 atoms): 16 s (24 k-points) and 48 s (112 k-points) on 16 vCPUs (Intel Xeon).", "Our DFT code, HSE06 single point with band energies (30 atoms, 16 k-points, bands at 1 k-point): 4.0 min on 16 vCPUs (Intel Xeon).", "Our DFT code, r²SCAN single point with band energies (30 atoms, 50 k-points, bands at 4 k-points): 13 s on 16 vCPUs (Intel Xeon).", "Our DFT code, r²SCAN DFPT Γ-point phonons, permittivity and Born charges with their ground state (30 atoms, 24 k-points, 32-point k-mesh for the field's response in a reduced basis): 37 min on 16 vCPUs (Intel Xeon).", "pydefect, finite-size charge corrections, 170 runs: 2 to 4 s each on 4 vCPUs, summing to 6.9 min.", "Its runs, timed or not, include those on the perfect crystal, and any on an element, but not those behind its hull of competing phases."]}}